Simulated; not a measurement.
{"formula": "NdMnB4", "space_group": "Pbam", "property": "electric field gradients and quadrupole couplings", "method": {"name": "r²SCAN", "program": "our DFT code", "known_error": "In our tests on 74 crystals, none a known magnet or with a U, 83 quadrupole couplings lay typically 10% from the measured ones, but small ones can be far off, and in four salts with nearly degenerate d orbitals Fe's Mössbauer splittings were mostly 1.6 to 3 times too large."}, "notes": ["The gradients are for atoms at rest. Vzz is the tensor's principal value of largest size. A coupling is the size of eQVzz/h, for the isotope's tabulated quadrupole moment Q (Stone, IAEA, INDC(NDS)-0833, 2021). A site's number counts its element's sites in the structure's order.", "In our tests on five metals of lanthanides with 4f in the core, each relaxed in both codes, our DFT code's and VASP's gradients at atoms other than the lanthanide and Pt differed by up to a quarter, and small ones and their asymmetries by more.", "Any hyperfine field from the 4f moments of Nd is left out.", "The remaining notes are on the crystal's structure and ground state.", "Nd is calculated as trivalent, with its 4f electrons held in the core, so their moment and levels are left out. Its PAW file is pslibrary's, regenerated with an added f projector that was set by agreement with VASP.", "r²SCAN can give a metal moments that are too large, or that the real one lacks, and can choose the wrong order."], "caution": "Some of these results are doubtful; see the notes after them.", "structure": {"cell": {"a": 6.058, "b": 11.755, "c": 3.536}, "sites": [["Nd", "4g", 0.1253, 0.1513, 0], ["Mn", "4g", 0.1314, 0.4147, 0], ["B", "4h", 0.0222, 0.688, 0.5], ["B", "4h", 0.111, 0.5455, 0.5], ["B", "4h", 0.1411, 0.9669, 0.5], ["B", "4h", 0.2198, 0.8168, 0.5]], "relaxed_in": "r²SCAN", "starting_structure": "a calculated one from the Materials Project"}, "values": {"sites": {"Nd": {"Vzz_1e21_V_per_m2": null}, "Mn": {"Vzz_1e21_V_per_m2": -4.6, "asymmetry": 0.71, "isotope": "55Mn", "quadrupole_coupling_size_MHz": 36.7, "highest_NQR_line_MHz": 10.2}, "B1": {"Vzz_1e21_V_per_m2": 0.62, "asymmetry": 0.75, "isotope": "11B", "quadrupole_coupling_size_MHz": 0.612, "highest_NQR_line_MHz": 0.334}, "B2": {"Vzz_1e21_V_per_m2": 0.95, "asymmetry": 0.05, "Vzz_axis": "along c", "isotope": "11B", "quadrupole_coupling_size_MHz": 0.935, "highest_NQR_line_MHz": 0.468}, "B3": {"Vzz_1e21_V_per_m2": 0.64, "asymmetry": 0.46, "Vzz_axis": "along c", "isotope": "11B", "quadrupole_coupling_size_MHz": 0.631, "highest_NQR_line_MHz": 0.327}, "B4": {"Vzz_1e21_V_per_m2": 0.39, "asymmetry": 0.16, "Vzz_axis": "along c", "isotope": "11B", "quadrupole_coupling_size_MHz": 0.387, "highest_NQR_line_MHz": 0.194}}}, "ground_state": {"method": "r²SCAN", "program": "our DFT code", "energy_above_hull_meV_per_atom": 36, "magnetic_order_without_4f_moments": "antiferromagnetic"}, "notes_on_the_results": {"notes": ["In 10²¹ V/m², Vzz comes out as −3.07 (asymmetry 0.57) at Nd. That isn't given as a value, since the 4f electrons are frozen as a round shell, which leaves out their own gradient.", "By Löwdin's projections, B1's p orbital along the axis of Vzz holds 0.86 electrons, and the two across it 0.86 each on average; B2's p orbital along the axis of Vzz holds 0.88 electrons, and the two across it 0.88 each on average; B3's p orbital along the axis of Vzz holds 0.87 electrons, and the two across it 0.86 each on average. These counts move charge from anions to cations, so they compare only between sites with like neighbours, and to about 0.03 electron. In our tests an imbalance of under 0.2 electron followed the gradient poorly.", "At Mn, a coarser mesh of k-points may change the gradient by up to a quarter, or by 0.04 × 10²¹ V/m² where it is small.", "The gradients are those of the magnetic state, whose order, uneven filling of the orbitals or slight distortion can give a site a gradient or an asymmetry that the structure's symmetry forbids. Where it makes a site's atoms differ, the largest is given. Vzz runs from −0.59 to +0.62 at B1, from +0.60 to +0.64 at B3, from +0.35 to +0.39 at B4, from −3.07 to +2.43 at Nd and from −4.60 to +4.35 at Mn. An NQR line leaves out the hyperfine field of that order, which would split it.", "The remaining notes are on the crystal's structure and ground state.", "Learned potentials relaxed some other structures of this formula and put them higher, and DFT didn't calculate them, so one may still be lower."]}, "run_times": {"this_property": ["Our DFT code, r²SCAN single point with electric field gradients, 2 runs (48 atoms, spin-polarised): 51 s (120 k-points) and 86 s (216 k-points) on 16 vCPUs (AMD EPYC).", "Our DFT code, r²SCAN single point (48 atoms, 192 k-points, spin-polarised): 2.1 min on 16 vCPUs (AMD EPYC).", "Together these used 71 vCPU-minutes."]}}